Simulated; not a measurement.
{"material": "amorphous Ti₃₉Hf₃₇Zr₂₄ oxide", "nominal_atomic_percent": {"Hf": 12.33, "O": 66.67, "Ti": 13.0, "Zr": 8.0}, "how_its_cells_were_made": "The learned potential PET-MAD-S 1.6 cooled 6 melts of about 100 atoms (starting temperature 4000 to 4500 K) at 87 to 99 K/ps, with its pressure corrected to DFT's, to 45% of their starting temperature, and then to 300 K in a few ps. VASP, in r²SCAN+rVV10 without spin, then relaxed each glass's atoms and volume at 0 K. Springs kept the hot anions from pairing. So fast a quench leaves more disorder than a real glass has, and the composition may really crystallise or unmix.", "cell": "Number 4 of 6. One cell's values scatter about the glass's.", "atoms_in_the_cell": {"Hf": 12, "O": 66, "Ti": 13, "Zr": 8}, "structure": {"method": "A learned potential's quench, last relaxed in r²SCAN+rVV10 by our DFT code.", "cubic_cell_side_angstrom": 10.579, "positions_angstrom": {"Hf": [[0.34, 6.57, 3.46], [9.71, 9.66, 5.03], [3.55, 7.72, 3.84], [1.06, 9.28, 7.78], [1.95, 9.86, 2.07], [5.5, 5.14, 3.7], [7.18, 7.59, 2.18], [10.53, 1.06, 10.19], [8.33, 3.93, 1.78], [4.82, 2.81, 1.25], [1.19, 3.91, 1.18], [1.7, 6.98, 0.18]], "O": [[0.81, 5.88, 1.58], [2.89, 1.6, 4.71], [1.4, 5.14, 9.93], [0.61, 10.34, 3.53], [6.85, 2.93, 0.58], [8.84, 7.55, 0.92], [10.0, 5.81, 5.29], [3.33, 2.06, 7.97], [0.81, 8.89, 0.61], [9.74, 8.08, 3.72], [0.34, 7.59, 9.18], [4.97, 4.75, 1.76], [0.75, 5.41, 7.25], [7.1, 6.57, 3.88], [9.27, 5.24, 3.12], [10.27, 8.26, 6.63], [2.83, 3.08, 1.91], [6.88, 0.07, 0.08], [9.08, 5.51, 8.48], [4.8, 1.81, 9.97], [4.41, 9.66, 8.91], [6.79, 9.44, 2.64], [10.13, 2.9, 1.67], [2.56, 7.75, 7.61], [10.24, 2.19, 4.3], [6.09, 7.79, 0.38], [9.09, 2.29, 9.35], [1.2, 4.31, 3.58], [6.21, 3.09, 8.11], [7.82, 9.1, 5.69], [3.59, 5.29, 4.4], [1.8, 7.01, 4.87], [5.04, 7.04, 2.78], [1.04, 2.77, 10.04], [8.15, 2.03, 2.64], [9.9, 10.04, 9.02], [4.3, 7.34, 5.81], [3.57, 9.7, 3.47], [4.19, 5.06, 7.53], [1.63, 0.31, 9.06], [2.79, 10.15, 6.9], [3.29, 10.56, 0.68], [7.2, 3.99, 3.56], [6.17, 4.95, 5.62], [4.68, 3.05, 3.61], [8.64, 3.64, 5.66], [8.7, 0.14, 3.62], [6.9, 0.15, 8.12], [2.24, 3.7, 5.83], [5.8, 8.07, 7.7], [6.47, 1.37, 4.94], [0.38, 2.76, 7.23], [8.21, 7.95, 9.15], [3.65, 6.82, 0.04], [8.61, 0.91, 6.03], [0.99, 0.95, 1.4], [4.38, 4.24, 10.13], [7.97, 6.44, 6.45], [0.51, 0.04, 6.34], [9.3, 4.77, 0.11], [5.54, 1.11, 2.24], [5.09, 10.05, 5.79], [2.1, 7.77, 2.41], [7.15, 5.66, 1.14], [6.44, 5.77, 9.25], [9.2, 0.24, 1.04]], "Ti": [[8.13, 5.32, 4.78], [10.11, 1.12, 2.65], [9.75, 8.64, 10.19], [9.72, 6.58, 7.07], [2.9, 3.52, 4.02], [5.18, 5.89, 0.27], [8.15, 6.16, 10.12], [7.36, 0.39, 1.92], [4.14, 8.89, 7.04], [6.99, 10.51, 6.26], [3.47, 0.5, 9.58], [8.2, 2.06, 4.65], [4.5, 3.41, 8.51]], "Zr": [[10.55, 4.09, 8.85], [6.06, 6.11, 7.2], [1.95, 1.53, 6.59], [7.13, 1.83, 9.41], [2.66, 5.95, 6.44], [6.42, 9.06, 9.42], [4.7, 0.81, 4.11], [0.13, 3.82, 5.4]]}}, "density": {"method": "The volume that VASP's r²SCAN+rVV10 gave after the learned potential's quench.", "known_error": "It was 4% from the measured density (root mean square) in 45 oxide glasses and dense films.", "g_per_cm3": 6.38}, "thermal_conductivity": {"method": "Calculated by the harmonic theory of Allen and Feldman, in r²SCAN+rVV10 without spin, by our plane-wave PAW DFT code. That relaxed the cell's atoms again at its volume, to 0.003 eV/Å, and found its force constants by perturbation theory, at 500 eV and Γ. They were interpolated to 4×4×4 wavevectors, with the long-ranged forces of the Born charges. A mode's diffusivity sums its couplings to the others by the heat flux, and we gave that sum's delta function a Gaussian's standard deviation of 1.2 meV, which is four spacings of the lower half of the modes. The modes have Bose–Einstein statistics, and the structure is frozen at every temperature. Anharmonicity, the long free paths of sound waves, any electrons' heat and a film's interfaces are left out.", "known_error": "It usually reads low, and it failed its check on films. For about 55 bulk oxide glasses at room temperature, it gave a median 0.8 of the measured value, and 0.65 to 1.1 for eight in ten. About a quarter of those were measured as diffusivities, which we multiplied by our own heat capacities. For 19 oxide and nitride films the median was 0.8 too, but that range was 0.5 to 1.6, and it predicted the changes between one laboratory's films no better than assuming none. In–Zn and In–Ga–Zn oxides read 0.45 to 0.75, and no oxide of Hf or Zr could be checked. Other temperatures are nearly unchecked, and the cold values can be much lower still, as Si₃N₄'s was at 100 K.", "at_300_k_w_per_m_k": 0.915, "along_x_y_and_z_at_300_k_w_per_m_k": [0.974, 0.904, 0.865], "by_temperature_w_per_m_k": {"100 K": 0.401, "150 K": 0.587, "200 K": 0.731, "250 K": 0.838, "300 K": 0.915, "400 K": 1.01, "500 K": 1.07, "600 K": 1.1}}, "dielectric_response": {"method": "Perturbation theory in r²SCAN+rVV10 by our DFT code, on a shifted 2×2×2 mesh, with the ions' part from the harmonic modes at Γ. One soft mode can dominate that part in a cell.", "known_error": "These weren't themselves checked against measurements. In 356 oxide cells both constants were a median 2% above those of a method in VASP, whose static constant erred by about 25% against measured oxides. That one was 1.6 to 1.8 times too high for five of nine films with much La or Zr, and only 0.4 to 0.6 of the four highest measured constants, those of Nb₂O₅, SrTa₂O₆, LaLuO₃ and a bismuth borate.", "electronic_dielectric_constant": 4.88, "static_dielectric_constant": 21.6, "mean_born_charges_e": {"Hf": 5.12, "O": -2.53, "Ti": 4.76, "Zr": 5.44}}, "run_times": ["r²SCAN+rVV10 relaxation, perturbation theory with a field and Allen–Feldman sums in our DFT code (99 atoms): 606 s on 16 vCPUs (AMD EPYC)."]}